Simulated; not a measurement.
{"formula": "Ca3Co2Cu2P4", "space_group": "P-3m1", "property": "magnetic ordering temperature, exchange couplings and magnons", "method": {"name": "r²SCAN linear response, with a classical Monte Carlo", "program": "The DFT code and UppASD 6.0.2"}, "notes": ["The spins are turned slightly, with all the electrons free to relax, and the energy is mapped on E = −Σ J e·e over pairs of unit vectors, so a positive J favours parallel spins.", "The model leaves out anisotropy, which can hold a collinear order against a small gain.", "The Curie–Weiss temperature is much rougher than an ordering temperature, and can have the wrong sign where couplings compete.", "A coupling's neighbours are the number of such pairs that an atom of its first site has, on average.", "The remaining notes are on the crystal's structure and ground state.", "r²SCAN puts the magnetic metals Cr, Fe and Co too low in energy beside many of their compounds, so one that has been made can seem unstable, most of all where that element is among its competing phases.", "r²SCAN can give a metal moments that are too large, or that the real one lacks, and can choose the wrong order."], "caution": "Some of these results are doubtful; see the notes after them.", "values": {"neel_temperature_K": null, "mean_field_temperature_K": null, "curie_weiss_temperature_K": -361, "model_keeps_the_order": false, "magnon_bandwidth_meV": null, "mean_spins_with_what_they_induce_μB": {"Co": 1.09}, "chief_couplings": [{"pair": "Co–Co", "distance_Å": 2.78, "neighbours": 1, "spins": "opposed", "J_meV": -5.3}, {"pair": "Co–Co", "distance_Å": 2.78, "neighbours": 2, "spins": "parallel", "J_meV": -0.7}, {"pair": "Co–Co", "distance_Å": 3.88, "neighbours": 4, "spins": "opposed", "J_meV": -11.5}, {"pair": "Co–Co", "distance_Å": 3.88, "neighbours": 2, "spins": "parallel", "J_meV": -7.8}, {"pair": "Co–Co", "distance_Å": 4.77, "neighbours": 1, "spins": "opposed", "J_meV": -6.3}, {"pair": "Co–Co", "distance_Å": 4.77, "neighbours": 2, "spins": "opposed", "J_meV": -2.3}, {"pair": "Co–Co", "distance_Å": 6.15, "neighbours": 2, "spins": "opposed", "J_meV": 2.7}, {"pair": "Co–Co", "distance_Å": 6.15, "neighbours": 2, "spins": "parallel", "J_meV": -2.4}, {"pair": "Co–Co", "distance_Å": 6.15, "neighbours": 2, "spins": "parallel", "J_meV": -0.5}, {"pair": "Co–Co", "distance_Å": 7.75, "neighbours": 2, "spins": "parallel", "J_meV": -1.6}, {"pair": "Co–Co", "distance_Å": 7.75, "neighbours": 4, "spins": "parallel", "J_meV": 0.0}, {"pair": "Co–Co", "distance_Å": 9.89, "neighbours": 2, "spins": "parallel", "J_meV": -1.0}, {"pair": "Co–Co", "distance_Å": 9.89, "neighbours": 4, "spins": "half opposed", "J_meV": -0.3}, {"pair": "Co–Co", "distance_Å": 13.73, "neighbours": 3, "spins": "parallel", "J_meV": 0.03}]}, "structure": {"cell": {"a": 3.876, "c": 14.634}, "sites": [["Ca", "1a", 0, 0, 0], ["Ca", "2c", 0, 0, 0.2815], ["Co", "2d", "1/3", "2/3", 0.4436], ["Cu", "2d", "1/3", "2/3", 0.8586], ["P", "2d", "1/3", "2/3", 0.1384], ["P", "2d", "1/3", "2/3", 0.5915]], "relaxed_in": "r²SCAN", "starting_structure": "a calculated one from the Open Quantum Materials Database"}, "ground_state": {"method": "r²SCAN", "program": "dft", "energy_above_hull_meV_per_atom": 78, "magnetic_order": "antiferromagnetic"}, "notes_on_the_results": {"notes": ["The state that began with all its spins parallel has lost its moments, and lies 21 meV per spin above this order in r²SCAN, which is far less than parallel spins do in the model. So its spins don't follow the model, and none of these values can be relied on.", "In this calculation it is a metal.", "All of one atom's couplings add up to: Co +33.2 meV. In such a sum each counts as positive where it favours this order. The model fades them out between 12 and 24 Å, and each sum is of the faded ones, though the chief couplings are given whole. Pairs that the crystal's symmetry relates have different couplings in this order, which no Heisenberg model on a rigid lattice would give. One cause may be that the order strains the cell, so that the pairs' lengths differ from those listed by up to 0.08 Å. The couplings are therefore averaged, and then add up to: Co +28.1 meV. In the model, parallel spins lie 61 meV per spin above this order, with the structure held.", "Cooled in UppASD, the model ends in a spiral or canted state, 3.8 meV per spin below this order. That gain is 21.4% of the cooled state's energy. In that state the Co–Co pairs at 3.88 Å that are parallel in this order have a mean cosine of −0.14, and the Co–Co pairs at 3.88 Å that are opposed in this order have a mean cosine of −0.65. That is for the averaged couplings. With those that were calculated, a small turn lowers this order's energy markedly, so a canted state or another order may lie lower.", "In a classical Monte Carlo (UppASD) the cooled state orders at 53 K, against 138 K in mean field. Since that state isn't the collinear order that was calculated, neither of its temperatures is given as a value. Couplings from small turns may not hold so far from the calculated order, so they suggest only that turning some spins would lower it. In one direction its order has next to no stiffness, since its layers or chains are hardly coupled or since couplings cancel, and a lone layer or chain of such spins never quite orders. So the Monte Carlo's figure is only an estimate: the temperature at which the order spreads across the finite sample that was simulated, or across one of its layers. Whether and where the real crystal orders would depend on its anisotropy and on quantum fluctuations, which are left out.", "The response is on a k-mesh of 360 points, with a smearing of 0.1 eV.", "A metal's distant couplings converge slowly. In our test on 142 metals of up to 16 atoms, by the force theorem, a k-mesh 1.5 times as fine, with the couplings faded out by 36 Å, changed the mean-field temperature by a median 1%. It changed those stiffnesses and magnon speeds that we would give as values by a median 3%, and one in ten by over 14%, and it reversed the order's stability against small turns in 9 of the metals.", "The remaining notes are on the crystal's structure and ground state.", "In its magnetic order, a distortion strains the crystal by up to 0.2% and shifts atoms by up to 0.04 Å, which is averaged out in the structure that is given."]}, "run_times": {"this_property": ["r²SCAN single point (22 atoms, 49 k-points, spin-polarised, light settings): 11 s on 16 vCPUs (AMD EPYC).", "r²SCAN single point with exchange couplings (22 atoms, 360 k-points, spin-polarised): 33 min on 16 vCPUs (Intel Xeon).", "UppASD, classical Heisenberg Monte Carlo temperature scan with the model's ground state (4 spins and 1,252 couplings per cell, supercells of some thousands of spins): 17 min on 2 vCPUs (AMD EPYC).", "Together these used 9.5 vCPU-hours."]}}